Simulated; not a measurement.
{"formula": "Ni2RhSe4", "space_group": "Imma", "property": "electric field gradients and quadrupole couplings", "method": {"name": "r²SCAN", "program": "our DFT code", "known_error": "In our tests on 74 crystals, none a known magnet or with a U, 83 quadrupole couplings lay typically 10% from the measured ones, but small ones can be far off, and in four salts with nearly degenerate d orbitals Fe's Mössbauer splittings were mostly 1.6 to 3 times too large."}, "notes": ["The gradients are for atoms at rest. Vzz is the tensor's principal value of largest size. A coupling is the size of eQVzz/h, for the isotope's tabulated quadrupole moment Q (Stone, IAEA, INDC(NDS)-0833, 2021). A site's number counts its element's sites in the structure's order.", "The gradients are those of the magnetic state, whose order, uneven filling of the orbitals or slight distortion can give a site a gradient or an asymmetry that the structure's symmetry forbids. Where it makes a site's atoms differ, the largest is given. An NQR line leaves out the hyperfine field of that order, which would split it.", "The remaining notes are on the crystal's structure and ground state.", "Without a U, r²SCAN can turn an insulating sulfide or selenide with moments into a metal, as r²SCAN did GaV₄S₈ in our tests, though most such metals had no gap in HSE06 either."], "caution": "Some of these results are doubtful; see the notes after them.", "values": {"sites": {"Ni1": {"Vzz_1e21_V_per_m2": -2.36, "asymmetry": 0.51, "Vzz_axis": "at 60° to its shortest bond (to Se)", "isotope": "61Ni", "quadrupole_coupling_size_MHz": 9.24, "highest_NQR_line_MHz": 4.82}, "Ni2": {"Vzz_1e21_V_per_m2": 2.12, "asymmetry": 0.95, "Vzz_axis": "along a", "isotope": "61Ni", "quadrupole_coupling_size_MHz": 8.31, "highest_NQR_line_MHz": 4.74}, "Rh": {"Vzz_1e21_V_per_m2": -3.77, "asymmetry": 0.13}, "Se1": {"Vzz_1e21_V_per_m2": -3.79, "asymmetry": 0.41}, "Se2": {"Vzz_1e21_V_per_m2": 3.51, "asymmetry": 0.4}}}, "structure": {"cell": {"a": 7.093, "b": 7.154, "c": 10.064}, "sites": [["Ni", "4c", 0.25, 0.25, 0.25], ["Ni", "4e", 0, 0.25, 0.6261], ["Rh", "4a", 0, 0, 0], ["Se", "8h", 0, 0.0166, 0.2461], ["Se", "8i", 0.2393, 0.25, 0.0103]], "relaxed_in": "r²SCAN", "starting_structure": "a guess, made by putting other elements into another crystal's structure, and relaxing or resizing it with learned potentials"}, "ground_state": {"method": "r²SCAN", "program": "our DFT code", "energy_above_hull_meV_per_atom": 0, "magnetic_order": "ferrimagnetic"}, "notes_on_the_results": {"notes": ["By Löwdin's projections, Ni1's d orbitals hold 8.68 electrons, and dxy + dx²−y² − (dxz + dyz)/2 − dz² is −0.07, with z along the axis of Vzz; Ni2's d orbitals hold 8.82 electrons, and dxy + dx²−y² − (dxz + dyz)/2 − dz² is +0.06, with z along the axis of Vzz. These counts move charge from anions to cations, so they compare only between sites with like neighbours, and to about 0.03 electron. A positive imbalance makes Vzz more positive, but uneven p orbitals, which aren't counted, often outweigh it.", "The gradient at Ni1 and Ni2 is less sure than the known error says. In our repeats of gradients over 0.3 × 10²¹ V/m² that passed our other checks, our DFT code's and VASP's sizes differed by over a quarter at 17 of 48 sites of Ni and 12 of 44 of Ir, against 4% of all others.", "At Rh, Se1 and Se2, a coarser mesh of k-points may change the gradient by up to a quarter, or by 0.04 × 10²¹ V/m² where it is small.", "Where the asymmetry is near 1, Vzz's sign and axis say little.", "The remaining notes are on the crystal's structure and ground state.", "Learned potentials relaxed some other structures of this formula and put them higher, and DFT didn't calculate them, so one may still be lower.", "DFT often gives a metal weak moments that the real one lacks, so this one's may not be real."]}, "run_times": {"this_property": ["Our DFT code, r²SCAN single point with electric field gradients, 2 runs (14 atoms, spin-polarised): 70 s (7×7×7 k-mesh) and 2.0 min (9×9×9 k-mesh) on 16 vCPUs (AMD EPYC).", "Our DFT code, r²SCAN single point (14 atoms, 7×7×7 k-mesh, spin-polarised): 75 s on 16 vCPUs (AMD EPYC).", "Together these used 71 vCPU-minutes."]}}